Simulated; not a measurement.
{"formula": "Ce2TaIr4Si3", "space_group": "P-4m2", "property": "relaxed structure and formation energy", "method": {"name": "r²SCAN", "program": "dft", "known_error": "On alloys and other crystals with few anions or none in our tests, it missed measured formation enthalpies by 0.05 eV per atom and volumes by 1.5% on average. Its competing phases and elements may have used any of our builds. Put on one zero, their energies agreed within 0.13 meV per atom in nine of ten, but about one magnetic run in fifty ended in another state."}, "notes": ["A learned potential took the relaxation's first steps, and DFT finished it. No distortion of lower symmetry was looked for, except any that an order of spins or orbitals brings, so the crystal may be unstable against one.", "The values with spin–orbit coupling rest on a further run, with no atom moved and the spins started along c. All the others leave it out.", "The hull is built from a list of measured and predicted phases of these elements, in the same method. Most of those were relaxed by a learned potential and then loosely by DFT, which in a few left the potential's cell as it was.", "In our tests the cohesive energies of 22 transition metals missed by 0.4 eV per atom on average, and a compound carries its elements' errors in proportion.", "The states at the Fermi level are averaged over about 0.1 eV.", "A label such as Ir1 counts that element's sites, in the structure's order.", "Our list of phases has no other structure of this formula, so none was compared.", "r²SCAN leaves the 4f electron of trivalent Ce at the Fermi level, which can make an insulator a metal. A partly filled 4f shell has several states in r²SCAN, and a calculation can end in one that is up to 0.1 eV per atom above the lowest.", "r²SCAN can give a metal moments that are too large, or that the real one lacks, and can choose the wrong order.", "The moment on Ce is the spin alone, without the orbital moment, which opposes the spin and is usually larger."], "caution": "Some of these results are doubtful; see the notes after them.", "values": {"formation_energy_eV_per_atom": -1.034, "energy_above_hull_meV_per_atom": 0, "cohesive_energy_eV_per_atom": 6.87, "band_gap_eV": 0.0, "states_at_fermi_level_per_eV_per_atom": 0.85, "unenhanced_sommerfeld_coefficient_mJ_per_K2_per_mol_of_atoms": 2.01, "density_g_per_cm3": 12.31, "volume_Å3_per_atom": 17.73, "magnetic_order": "antiferromagnetic", "kind_of_order_is_decided_in_this_method": false, "net_moment_μB_per_formula_unit": 0.0, "formation_energy_with_spin_orbit_eV_per_atom": -1.035, "band_gap_with_spin_orbit_eV": 0.0, "states_at_fermi_level_with_spin_orbit_per_eV_per_atom": 0.85, "dimensions_of_bonding": 3, "is_polar": false, "nearest_neighbours_Å": {"Ir–Si": 2.41, "Ta–Ir": 2.53, "Ce–Ir": 3.17}, "neighbours": {"Ce": "8 Ir (4 at 3.17 and 4 at 3.25 Å), 6 Si (4 at 3.18 and 2 at 3.36 Å) and 2 Ta at 3.36 Å [1 more Si at 3.78 Å]", "Ta": "4 Ir at 2.53 Å, 4 Si at 2.94 Å and 4 Ce at 3.36 Å [distorted cuboctahedron]", "Ir1 and Ir2": "4 Si at 2.44 Å, 4 Ir at 2.94 Å and 4 Ce at 3.25 Å", "Ir3": "3 Si (1 at 2.41 and 2 at 2.53 Å), 2 Ta at 2.53 Å and 4 Ce at 3.17 Å", "Si1": "4 Ir at 2.53 Å, 4 Ta at 2.94 Å and 4 Ce at 3.36 Å [distorted cuboctahedron]", "Si2": "5 Ir (1 at 2.41 and 4 at 2.44 Å) and 4 Ce at 3.18 Å [1 more Ce at 3.78 Å]"}, "shortest_distances_of_other_pairs_Å": {"Si–Si": 3.9}, "lowest_mixture_of_other_formulas": [{"formula": "CeIr2Si2", "space_group": "P4/nmm", "share_of_atoms": 0.333, "formation_energy_eV_per_atom": -1.128, "structure_is_from": "the Materials Project"}, {"formula": "Ce2Ir3Si3", "space_group": "Pmmn", "share_of_atoms": 0.267, "formation_energy_eV_per_atom": -1.11, "structure_is_by_analogy": true}, {"formula": "CeIr2Si", "space_group": "I4_1/amd", "share_of_atoms": 0.267, "formation_energy_eV_per_atom": -1.086, "structure_is_from": "the Materials Project"}, {"formula": "Ta3Ir", "space_group": "Pm-3n", "share_of_atoms": 0.133, "formation_energy_eV_per_atom": -0.542, "structure_is_by_analogy": true}], "energy_above_that_mixture_meV_per_atom": 0}, "structure": {"cell": {"a": 4.151, "c": 10.288}, "sites": [["Ce", "2g", 0, 0.5, 0.2573], ["Ta", "1a", 0, 0, 0], ["Ir", "1c", 0.5, 0.5, 0.5], ["Ir", "1d", 0, 0, 0.5], ["Ir", "2g", 0, 0.5, 0.8589], ["Si", "1b", 0.5, 0.5, 0], ["Si", "2g", 0, 0.5, 0.6246]], "relaxed_in": "r²SCAN", "before_relaxation": {"source": "a calculated one from the Alexandria database", "space_group": "P-4m2", "cell": {"a": 4.161, "c": 10.355}, "sites": [["Ce", "2g", 0, 0.5, 0.256], ["Ta", "1a", 0, 0, 0], ["Ir", "1c", 0.5, 0.5, 0.5], ["Ir", "1d", 0, 0, 0.5], ["Ir", "2g", 0, 0.5, 0.8587], ["Si", "1b", 0.5, 0.5, 0], ["Si", "2g", 0, 0.5, 0.6254]]}}, "notes_on_the_results": {"notes": ["The formation energy is relative to fcc Ce, bcc Ta, fcc Ir and diamond Si.", "The CeIr₂Si₂ in the mixture lies 2 meV per atom below a measured form, which is in space group I4/mmm (COD 1535978).", "The relaxed crystal is itself among the listed phases, one from Alexandria.", "The magnetic order is undecided, since the lowest states are too close to rank with confidence."]}, "run_times": {"relaxation_and_ground_state": ["The learned potential PET-MAD, first guess at the structure, which DFT may not use (10 atoms): 16 s on 4 vCPUs (AMD EPYC).", "r²SCAN single point, 7 runs (10 atoms): from 6 s (196 k-points, light settings) to 24 s (486 k-points, spin-polarised) on 4 vCPUs (AMD EPYC), summing to 93 s.", "r²SCAN single point, 10 runs (spin-polarised): from 9 s (20 atoms, 98 k-points, light settings) to 1.8 min (40 atoms, 72 k-points, light settings) on 16 vCPUs, summing to 6.3 min.", "r²SCAN relaxation, 2 runs (10 atoms, 256 k-points, spin-polarised): 15 s (6 steps) and 29 s (4 steps) on 16 vCPUs.", "r²SCAN single point with band energies (20 atoms, 288 k-points, bands at 77 k-points, spin-polarised): 44 s on 16 vCPUs (AMD EPYC).", "r²SCAN single point with density of states (20 atoms, 50 k-points, 400-point k-mesh for the density of states, spin-polarised): 17 s on 16 vCPUs (AMD EPYC).", "r²SCAN+SOC single point with density of states (20 atoms, 50 k-points, 400-point k-mesh for the density of states): 47 s on 16 vCPUs (AMD EPYC).", "Together these used 2.5 vCPU-hours."]}}